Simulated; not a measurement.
{"formula": "BeP2", "space_group": "P4_12_12", "property": "lattice thermal conductivity", "of": {"temperature_K": 300}, "method": {"name": "the phonons' Boltzmann equation with three-phonon, four-phonon and isotope scattering, and wave-like tunnelling between branches, on forces from r²SCAN", "program": "The DFT code, phono3py 4.13 and FourPhonon 1.3, with our own scripts for the force constants", "known_error": "In our test of r²SCAN near 300 K on 44 crystals that are bonded in three dimensions, it lay typically 13% above single crystals' measured values and 50% above polycrystals', and one in ten was off by a factor of 2."}, "notes": ["The conductivity is a mean over directions, for the perfect lattice as it is at 0 K, whether or not that survives to this temperature.", "The force constants were fitted to the forces in 58 randomly displaced supercells, with Born charges found by perturbation theory with r²SCAN.", "The strongest bonds set the cubic forces' share, which says little of a loosely held atom.", "The carriers' medians are weighted by the heat that each mode carries, and that of the free path needn't be the product of the other two. These medians follow whichever modes still carry the heat, so more scattering can raise them.", "Branches are counted from the lowest at each wavevector.", "The phonons' mesh has 243 wavevectors, and a listed mode's share of the heat is that of all its equivalent wavevectors together. The modes nearest Γ also stand for the longer waves that the mesh misses, so their shares, and those of the lowest frequencies, depend on the mesh.", "The grains' walls are taken to scatter every phonon. The values by axis within one grain include tunnelling.", "An element's sites are numbered in the order in which the structure lists them.", "Wavevectors q are in the reciprocal axes of the conventional cell.", "The remaining notes are on the crystal's structure and ground state.", "The gap in r²SCAN is typically 20 to 30% too narrow, by our tests."], "structure": {"cell": {"a": 4.798, "c": 17.114}, "sites": [["Be", "8b", 0.1467, 0.343, 0.303], ["P", "8b", 0.0083, 0.9827, 0.6257], ["P", "8b", 0.1696, 0.6798, 0.0525]], "relaxed_in": "r²SCAN", "starting_structure": "a guess, made by putting other elements into another crystal's structure, and relaxing or resizing it with learned potentials"}, "values": {"conductivity_W_per_m_K": 60, "conductivity_by_axis_W_per_m_K": {"a": 67, "b": 67, "c": 47}, "isotopically_pure_conductivity_W_per_m_K": 60, "conductivity_in_100_nm_grains_W_per_m_K": 16, "conductivity_by_axis_within_one_100_nm_grain_W_per_m_K": {"a": 19, "b": 19, "c": 11}, "frequency_below_which_heat_is_carried_in_100_nm_grains_cm-1": {"50%": 131, "90%": 217}, "percent_of_heat_by_the_lowest_three_branches_in_100_nm_grains": 40, "lattice_thermal_diffusivity_mm2_per_s": 32, "isochoric_heat_capacity_MJ_per_m3_K": 1.86, "heat_carriers": {"median_free_path_nm": 370, "median_speed_km_per_s": 4.6, "median_lifetime_ps": 72, "percent_of_heat_capacity_that_carries_half_the_heat": 1.1}, "frequency_below_which_heat_is_carried_cm-1": {"50%": 92, "90%": 164}, "percent_of_heat_by_frequency_cm-1": {"0 to 40": 4, "40 to 60": 20, "60 to 80": 10, "80 to 100": 22, "100 to 120": 14, "120 to 140": 11, "140 to 160": 8, "160 to 180": 5, "180 to 200": 2, "over 200": 4}, "percent_of_heat_by_branch": {"1": 24, "2": 18, "3": 18, "4": 8, "5": 11, "6": 5, "7 to 72": 16}, "modes_that_carry_the_most_heat": [{"branch": 3, "at": "q = (1/9, 0, 0)", "equivalent_wavevectors": 4, "frequency_cm-1": 63, "speed_km_per_s": 8.0, "lifetime_ps": 130, "percent_of_heat": 4.8}, {"branch": 5, "at": "q = (1/9, 0, 1/3)", "equivalent_wavevectors": 8, "frequency_cm-1": 84, "speed_km_per_s": 7.8, "lifetime_ps": 86, "percent_of_heat": 4.8}, {"branch": 1, "at": "q = (1/9, 0, 1/3)", "equivalent_wavevectors": 8, "frequency_cm-1": 48, "speed_km_per_s": 4.6, "lifetime_ps": 220, "percent_of_heat": 4.3}, {"branch": 1, "at": "q = (1/9, 0, 0)", "equivalent_wavevectors": 4, "frequency_cm-1": 41, "speed_km_per_s": 5.2, "lifetime_ps": 220, "percent_of_heat": 3.4}, {"branch": 5, "at": "q = (1/9, 1/9, 1/3)", "equivalent_wavevectors": 8, "frequency_cm-1": 110, "speed_km_per_s": 7.9, "lifetime_ps": 62, "percent_of_heat": 3.0}, {"branch": 3, "at": "q = (0, 0, 1/3)", "equivalent_wavevectors": 2, "frequency_cm-1": 52, "speed_km_per_s": 7.9, "lifetime_ps": 180, "percent_of_heat": 2.7}, {"branch": 2, "at": "q = (0, 0, 1/3)", "equivalent_wavevectors": 2, "frequency_cm-1": 34, "speed_km_per_s": 5.2, "lifetime_ps": 370, "percent_of_heat": 2.4}, {"branch": 2, "at": "q = (1/9, 0, 1/3)", "equivalent_wavevectors": 8, "frequency_cm-1": 57, "speed_km_per_s": 5.5, "lifetime_ps": 83, "percent_of_heat": 2.3}], "heat_capacity_weighted_anharmonic_linewidth_percent_of_frequency": 0.27, "cubic_forces_at_classical_thermal_displacements_percent_of_harmonic": 15, "four_phonon_percent_of_heat_carrying_phonons_scattering": 4, "tunnelling_percent_of_conductivity": 0}, "ground_state": {"method": "r²SCAN", "program": "dft", "energy_above_hull_meV_per_atom": 22, "magnetic_order": "none"}, "notes_on_the_results": {"notes": ["The conductivity would be 4% higher without four-phonon scattering, and unchanged in the relaxation-time approximation.", "Our own correction for the longest sound waves, which phono3py's mesh samples poorly, gives 15% of the conductivity.", "By the fitted force constants, the lowest optical mode at Γ is 91 cm⁻¹, moving the atoms mostly perpendicular to c, with 90% of its kinetic energy on P (53% on P1 and 37% on P2) and 10% on Be; and the lowest mode of the waves that double the cell, at Z, is 51 cm⁻¹, moving the atoms mostly perpendicular to c, with 88% of its kinetic energy on P (45% on P1 and 42% on P2) and 12% on Be. A mode can be low because its atoms are heavy, so these shares needn't show which atom is held most loosely.", "A separate calculation of its harmonic spectrum, by frozen waves, found no imaginary mode at its own wavevectors.", "The remaining notes are on the crystal's structure and ground state.", "The crystal lies 22 meV per atom above another structure of this formula, one from the Materials Project in space group C2/c."]}, "run_times": {"this_property": ["Drawing of randomly displaced supercells: 3 s on 4 vCPUs (AMD EPYC).", "r²SCAN single point, 62 runs: from 6 s (96 atoms, 4 k-points) to 44 s (120 atoms, 18 k-points) on 16 vCPUs (AMD EPYC), summing to 12 min.", "r²SCAN DFPT permittivity and Born charges with their ground state (24 atoms, 36 k-points, further k-points of its own for the field's response): 26 s on 16 vCPUs (AMD EPYC).", "phono3py and FourPhonon, phonon Boltzmann transport with three-phonon scattering and randomly sampled four-phonon processes, after a fit of force constants to given forces (24 atoms, 243 three-phonon q-points): 4.0 min on 16 vCPUs (AMD EPYC).", "Together these used 4.3 vCPU-hours."]}}